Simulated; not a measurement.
{"formula": "Mg2HgZnSe4", "space_group": "I-42m", "property": "point defect", "of": {"defect": "Li on Zn's site"}, "method": {"name": "DD-RSH-CAM supercell at one k-point, with the atoms held where r²SCAN+rVV10 left them after a search in PBEsol, and corrected for its size", "program": "VASP 6.6.1, with our DFT code for the band gap and the permittivities, and pydefect 0.10.1 for the correction", "known_error": "Four deep acceptors' levels were 0.4 to 1.2 eV deeper than measured."}, "notes": ["Charges from +1 to −1 were calculated, in a supercell of 48 atoms whose images lie 11.1 Å apart. There, at one mean-value k-point, away from Γ, VASP relaxed nine defect structures with PBEsol, and then, with r²SCAN+rVV10, the best at each charge that the defect held. A relaxation stops, often at its first step in the second functional, once it is predicted to gain under 4 meV more in the first or 8 meV in the second, and that gain is counted. One that runs out of steps may have up to 50 meV left. The size correction (after Kumagai and Oba) uses a static permittivity of 9.8 to 10.1 by axis.", "This Li has no valence electron left to give once the defect's charge is −1, so at +1 the further holes are on the host's atoms. Only the nearest neighbours are listed, so longer bonds may be left out.", "The remaining notes are on the crystal's structure and ground state.", "The gap in r²SCAN+rVV10 is typically 20 to 30% too narrow, by our tests.", "With spin–orbit coupling a gap in r²SCAN+rVV10 is usually too narrow, so it needn't be nearer the real one than the gap without."], "caution": "Some of these results are doubtful; see the notes after them.", "values": {"host_band_gap_eV": 2.76, "stable_charges": [1, -1], "transition_levels": [{"charges": "+1/-1", "above_valence_band_eV": 0.87, "below_conduction_band_eV": 1.89}]}, "structure": {"cell": {"a": 5.936, "c": 11.681}, "sites": [["Mg", "4d", 0, 0.5, 0.25], ["Hg", "2a", 0, 0, 0], ["Zn", "2b", 0, 0, 0.5], ["Se", "8i", 0.2338, 0.2338, 0.3747]], "relaxed_in": "r²SCAN+rVV10", "starting_structure": "a calculated one from the Alexandria database"}, "ground_state": {"method": "r²SCAN+rVV10", "program": "our DFT code", "energy_above_hull_meV_per_atom": 29, "magnetic_order": "none"}, "notes_on_the_results": {"notes": ["VASP then ran DD-RSH-CAM on three of the defect's structures and on the perfect cell, with the atoms held. Those are the states that were stable in r²SCAN or might become so, and the hybrid hasn't tested any other charge. The valence-band top is the perfect cell's highest level, moved by r²SCAN's step from its k-point to the true top, and the gap of 2.8 eV is DD-RSH-CAM's by our DFT code. These values leave out spin–orbit coupling, which narrows the ground state's gap by 0.11 eV. DD-RSH-CAM's share of exact exchange falls from 100% at short range to 17% at long range, which is the inverse of the crystal's electronic permittivity, and is half way between at 0.4 Å.", "As the Fermi level rises through the gap, the defect's charge goes from +1 to −1. (+1/−1) lies 0.87 eV above the valence-band top and 1.89 eV below the conduction-band bottom. It takes more than one electron at once (negative U), and there the charge 0 lies 0.47 eV higher.", "Counting from the valence-band top, the study from r²SCAN+rVV10's energies, in HSE06's gap of 2.1 eV, has (+1/−1) at 0.41 eV. That puts (+1/−1) 1.72 eV below HSE06's conduction-band bottom.", "At a charge of −1, it has 4 Se at 2.49 Å, where Zn had 4 Se at 2.45 Å. At a charge of +1, it has 4 Se at 2.38 to 2.52 Å, where Zn had 4 Se at 2.45 Å, and lies 0.5 Å off the site, and 2 Se atoms have moved 0.8 Å off their sites, and two Se have formed a bond of 2.43 Å.", "At a charge of +1, DD-RSH-CAM leaves a force of 0.7 eV/Å, net of any in the perfect cell, on an atom, so that state might gain up to some tenths of an eV by relaxing."]}, "run_times": {"this_property": ["Our DFT code, r²SCAN DFPT permittivity and Born charges with their ground state (8 atoms, 75 k-points, 7×7×7 k-mesh for the density and further k-points of its own for the field's response): 94 s on 4 vCPUs (AMD EPYC).", "Our DFT code, RPA@r²SCAN dielectric matrix at one q-point with its ground state (8 atoms, 4 k-points, 859 empty bands, 150 eV screening cutoff): 16 s on 16 vCPUs (AMD EPYC).", "Our DFT code, DD-RSH-CAM single point (8 atoms, 75 k-points): 40 s on 16 vCPUs (AMD EPYC).", "Our DFT code, r²SCAN single point, 2 runs (8 atoms): 8 s (75 k-points) and 9 s (200 k-points) on 4 vCPUs (Intel Xeon 6975P-C).", "Our DFT code, r²SCAN single point with band energies, 3 runs (8 atoms): from 9 s (75 k-points, bands at 3 k-points) to 15 s (75 k-points, bands at 49 k-points) on 4 vCPUs, summing to 33 s.", "Our DFT code, HSE06 single point (8 atoms, 75 k-points): 30 s on 16 vCPUs (AMD EPYC).", "Our DFT code, r²SCAN DFPT Γ-point phonons, permittivity and Born charges with their ground state (8 atoms, 75 k-points, 7×7×7 k-mesh for the density and further k-points of its own for the field's response): 88 s on 4 vCPUs (AMD EPYC 9R45).", "pydefect, finite-size charge corrections, 13 runs: 2 to 4 s each on 4 vCPUs (AMD EPYC), summing to 33 s.", "Its runs, timed or not, include those on the perfect crystal, and the semilocal search for the defect's structures."]}}